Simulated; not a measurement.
{"formula": "Sr4Pt9Al24", "space_group": "P-1", "property": "electric field gradients and quadrupole couplings", "method": {"name": "r²SCAN", "program": "dft", "known_error": "These runs use's own PAW data, which differ from the ground state's."}, "notes": ["The gradients are for atoms at rest. Vzz is the tensor's principal value of largest size. A coupling is the size of eQVzz/h, for the isotope's tabulated quadrupole moment Q (Stone, IAEA, INDC(NDS)-0833, 2021). A site's number counts its element's sites in the structure's order.", "Spin–orbit coupling is left out, which can move the gradients at and beside Pt. In our tests it moved some heavy elements' by next to nothing, and Bi's in Bi₂Se₃ by over half."], "caution": "Some of these results are doubtful; see the notes after them.", "values": {"sites": {"Sr1": {"Vzz_1e21_V_per_m2": -0.62, "asymmetry": 0.69, "isotope": "87Sr", "quadrupole_coupling_size_MHz": 4.58, "highest_NQR_line_MHz": 0.733}, "Sr2": {"Vzz_1e21_V_per_m2": -0.62, "asymmetry": 0.41, "isotope": "87Sr", "quadrupole_coupling_size_MHz": 4.56, "highest_NQR_line_MHz": 0.749}, "Pt1": {"Vzz_1e21_V_per_m2": 5.42, "asymmetry": 0.72, "Vzz_axis": "at 83° to its shortest bond (to Al)"}, "Pt2": {"Vzz_1e21_V_per_m2": -8.41, "asymmetry": 0.34, "Vzz_axis": "towards a neighbouring Al"}, "Pt3": {"Vzz_1e21_V_per_m2": -7.56, "asymmetry": 0.36, "Vzz_axis": "towards a neighbouring Al"}, "Pt4": {"Vzz_1e21_V_per_m2": 3.67, "asymmetry": 0.9, "Vzz_axis": "at 70° to its shortest bond (to Al)"}, "Pt5": {"Vzz_1e21_V_per_m2": -7.35, "asymmetry": 0.24, "Vzz_axis": "towards a neighbouring Al"}, "Al1": {"Vzz_1e21_V_per_m2": 2.55, "asymmetry": 0.06, "isotope": "27Al", "quadrupole_coupling_size_MHz": 9.06, "highest_NQR_line_MHz": 2.71}, "Al2": {"Vzz_1e21_V_per_m2": 4.56, "asymmetry": 0.16, "isotope": "27Al", "quadrupole_coupling_size_MHz": 16.2, "highest_NQR_line_MHz": 4.83}, "Al3": {"Vzz_1e21_V_per_m2": -1.5, "asymmetry": 0.08, "isotope": "27Al", "quadrupole_coupling_size_MHz": 5.31, "highest_NQR_line_MHz": 1.59}, "Al4": {"Vzz_1e21_V_per_m2": -1.53, "asymmetry": 0.14, "isotope": "27Al", "quadrupole_coupling_size_MHz": 5.41, "highest_NQR_line_MHz": 1.62}, "Al5": {"Vzz_1e21_V_per_m2": 1.69, "asymmetry": 0.89, "isotope": "27Al", "quadrupole_coupling_size_MHz": 6.0, "highest_NQR_line_MHz": 1.62}, "Al6": {"Vzz_1e21_V_per_m2": 4.77, "asymmetry": 0.16, "isotope": "27Al", "quadrupole_coupling_size_MHz": 16.9, "highest_NQR_line_MHz": 5.05}, "Al7": {"Vzz_1e21_V_per_m2": 3.92, "asymmetry": 0.02, "isotope": "27Al", "quadrupole_coupling_size_MHz": 13.9, "highest_NQR_line_MHz": 4.16}, "Al8": {"Vzz_1e21_V_per_m2": 2.57, "asymmetry": 0.07, "isotope": "27Al", "quadrupole_coupling_size_MHz": 9.1, "highest_NQR_line_MHz": 2.73}, "Al9": {"Vzz_1e21_V_per_m2": 1.71, "asymmetry": 0.83, "isotope": "27Al", "quadrupole_coupling_size_MHz": 6.06, "highest_NQR_line_MHz": 1.65}, "Al10": {"Vzz_1e21_V_per_m2": 1.75, "asymmetry": 0.83, "isotope": "27Al", "quadrupole_coupling_size_MHz": 6.2, "highest_NQR_line_MHz": 1.69}, "Al11": {"Vzz_1e21_V_per_m2": 4.62, "asymmetry": 0.1, "isotope": "27Al", "quadrupole_coupling_size_MHz": 16.4, "highest_NQR_line_MHz": 4.9}, "Al12": {"Vzz_1e21_V_per_m2": -1.12, "asymmetry": 0.09, "isotope": "27Al", "quadrupole_coupling_size_MHz": 3.99, "highest_NQR_line_MHz": 1.19}}}, "structure": {"cell": {"a": 7.552, "b": 7.552, "c": 13.516, "alpha": 84.7, "beta": 79.25, "gamma": 60.13}, "sites": [["Sr", "2i", 0.0628, 0.3329, 0.806], ["Sr", "2i", 0.2678, 0.9992, 0.1941], ["Pt", "1a", 0, 0, 0], ["Pt", "2i", 0.1162, 0.0058, 0.6342], ["Pt", "2i", 0.2062, 0.3332, 0.3657], ["Pt", "2i", 0.3293, 0.3294, 0.0001], ["Pt", "2i", 0.4553, 0.3277, 0.6339], ["Al", "2i", 0.0211, 0.6666, 0.9508], ["Al", "2i", 0.1229, 0.6656, 0.6615], ["Al", "2i", 0.147, 0.3333, 0.5571], ["Al", "2i", 0.1845, 0.0016, 0.4429], ["Al", "2i", 0.1953, 0.8666, 0.8138], ["Al", "2i", 0.23, 0.657, 0.3407], ["Al", "2i", 0.3234, 0.6634, 0.0397], ["Al", "2i", 0.3497, 0.9956, 0.9509], ["Al", "2i", 0.3953, 0.4647, 0.815], ["Al", "2i", 0.4036, 0.3336, 0.1849], ["Al", "2i", 0.4466, 0.9916, 0.6612], ["Al", "2i", 0.4798, 0.6685, 0.5575]], "relaxed_in": "r²SCAN", "starting_structure": "a guess, made by putting other elements into another crystal's structure, and relaxing or resizing it with learned potentials"}, "ground_state": {"method": "r²SCAN", "program": "dft", "energy_above_hull_meV_per_atom": 0, "magnetic_order": "none"}, "notes_on_the_results": {"notes": ["At Pt1, a coarser mesh of k-points changes the gradient by 10%.", "At Pt2, a coarser mesh of k-points changes the gradient by 6%.", "At Pt3, a coarser mesh of k-points changes the gradient by 6%.", "At Pt4, a coarser mesh of k-points changes the gradient by 8%.", "At Pt5, a coarser mesh of k-points changes the gradient by 6%.", "By Löwdin's projections in the DFT code, Pt2's d orbitals hold 8.99 electrons, and dxy + dx²−y² − (dxz + dyz)/2 − dz² is 0.00, with z along the axis of Vzz; Pt3's d orbitals hold 8.99 electrons, and dxy + dx²−y² − (dxz + dyz)/2 − dz² is −0.01, with z along the axis of Vzz; Pt5's d orbitals hold 8.99 electrons, and dxy + dx²−y² − (dxz + dyz)/2 − dz² is −0.01, with z along the axis of Vzz. These counts move charge from anions to cations, so they compare only between sites with like neighbours, and to about 0.03 electron. A positive imbalance makes Vzz more positive, but uneven p orbitals, which aren't counted, often outweigh it.", "The gradient at Pt1, Pt2, Pt3, Pt4 and Pt5 is what is left of large parts that cancel.", "At Sr1, Sr2, Al1, Al2, Al3, Al4, Al5, Al6, Al7, Al8, Al9, Al10, Al11 and Al12, a coarser mesh of k-points may change the gradient by up to a quarter, or by 0.04 × 10²¹ V/m² where it is small.", "We haven't compared a gradient at Pt1, Pt2, Pt3, Pt4 and Pt5 with measurement, so the known error doesn't cover it.", "Where the asymmetry is near 1, Vzz's sign and axis say little."]}, "run_times": {"this_property": ["r²SCAN single point with electric field gradients (37 atoms, 168 k-points): 1.9 min on 16 vCPUs (Intel Xeon).", "r²SCAN single point with electric field gradients on a coarser k-mesh as a check (37 atoms, 108 k-points): 68 s on 16 vCPUs (Intel Xeon).", "r²SCAN single point (37 atoms, 168 k-points): 82 s on 16 vCPUs (AMD EPYC).", "Together these used 71 vCPU-minutes."]}}